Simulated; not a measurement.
{"formula": "RbF", "space_group": "Fm-3m", "property": "relaxed structure and ground state", "method": {"name": "BEEF-vdW", "program": "VASP 6.6.1", "in_general": "The crystal is relaxed with density functional theory in VASP, a plane-wave PAW code, using BEEF-vdW, a nonlocal van der Waals functional that was trained on molecules, solids and surfaces, with spin. DFT starts from a learned potential's guess (PET-MAD or PET-OMat) where that lies near the starting structure, and from the starting structure too where the guess goes far. A few collinear magnetic orders are tried wherever a moment survives, and the relaxation keeps the starting symmetry unless such an order lowers it. All this is at 0 K, for perfectly ordered crystals, without zero-point energy, spin–orbit coupling or a Hubbard U. VASP gives the energies, forces and stresses, and our own optimiser moves the atoms and the cell, with the stress corrected for the finite cutoff."}, "values": {"volume_Å3_per_atom": 24.77, "density_g_per_cm3": 3.5, "formation_energy_eV_per_atom": -2.807, "band_gap_eV": 5.51, "least_direct_gap_eV": 5.52, "magnetic_order": "none"}, "structure": {"cell": {"a": 5.83}, "sites": [["Rb", "4a", 0, 0, 0], ["F", "4b", 0.5, 0.5, 0.5]], "relaxed_in": "BEEF-vdW", "starting_structure": "a measured one from the Crystallography Open Database", "before_relaxation": {"space_group": "Fm-3m", "cell": {"a": 5.64}, "sites": [["Rb", "4a", 0, 0, 0], ["F", "4b", 0.5, 0.5, 0.5]]}}, "measured": ["Measured at an unlisted temperature: a = 5.640 Å (Wyckoff, Crystal Structures, volume 1, 1963; COD 9008708). The relaxed volume is 10.4% larger."], "notes_on_the_results": {"notes": ["Relaxed RbF: space group Fm-3m, 2 atoms in the primitive cell, 24.77 Å³ per atom, 3.50 g/cm³", "Neighbours: Rb has 6 F at 2.92 Å [RbF₆ octahedron]. F has 6 Rb at 2.92 Å.", "Formation energy: −2.807 eV per atom, from bcc Rb (space group Im-3m) and F₂ molecules.", "Magnetism: no moments survive from a start with parallel spins.", "Band gap (BEEF-vdW): 5.51 eV, indirect, from X to Γ. The least direct gap is 5.52 eV, at Γ."]}, "run_times": {"this_calculation": ["VASP, BEEF-vdW single point, 2 runs (2 atoms): 18 s (5×5×5 k-mesh, spin-polarised, light settings) and 26 s (7×7×7 k-mesh) on 16 vCPUs (AMD EPYC).", "The learned potential PET-OMat, finite-difference Hessian to precondition DFT's relaxation (2 atoms): 8 s on 4 vCPUs (AMD EPYC).", "VASP, BEEF-vdW relaxation (2 atoms, 5×5×5 k-mesh, 4 steps): 51 s on 16 vCPUs (AMD EPYC).", "VASP, BEEF-vdW single point with band energies (2 atoms, 6×6×6 k-mesh, bands at 52 k-points): 18 s on 16 vCPUs (AMD EPYC).", "Together these used 31 vCPU-minutes."]}}